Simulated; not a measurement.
{"formula": "SiS", "space_group": "Cmc2_1", "property": "electronic permittivity and Born charges", "method": {"name": "HSE06 perturbation theory, with the ions held, on the structure from r²SCAN+rVV10", "program": "dft", "known_error": "In our tests of HSE06 on 19 crystals without moments, the electronic permittivity was typically 2% from the measured one, and at worst 35% too low."}, "notes": ["The indices and the reflectance, at normal incidence, hold well below the gap and above the vibrations, and the polarisability is by Clausius and Mossotti's relation. A single permittivity is a mean over directions, and the single index and the reflectance follow from the mean electronic permittivity. The principal indices are listed lowest first, and the birefringence is their spread.", "Tensors have x along a and y in the plane of a and b, and a Born tensor is that of the atom at its site's listed position, with a row for each direction of the field.", "The structure's stability wasn't tested in HSE06."], "caution": "Some of these results are doubtful; see the notes after them.", "values": {"electronic_permittivity": 5.99, "refractive_index": 2.45, "principal_refractive_indices": [2.12, 2.538, 2.652], "birefringence": 0.533, "reflectance_below_the_gap": 0.176, "electronic_polarisability_Å3_per_formula_unit": 6.6, "electronic_permittivity_tensor": [[6.44, 0, 0], [0, 4.49, 0], [0, 0, 7.04]], "born_charges_e": [{"site": "Si", "mean": 1.28, "tensor": [[2.45, 0, 0], [0, 0.81, -0.06], [0, -0.01, 0.56]]}, {"site": "S", "mean": -1.28, "tensor": [[-2.45, 0, 0], [0, -0.81, -0.01], [0, -0.11, -0.56]]}]}, "structure": {"cell": {"a": 3.315, "b": 13.579, "c": 3.934}, "sites": [["Si", "4a", 0, 0.0483, 0], ["S", "4a", 0, 0.3506, 0.4758]], "relaxed_in": "r²SCAN+rVV10", "starting_structure": "a calculated one from the Alexandria database"}, "ground_state": {"method": "r²SCAN+rVV10", "program": "dft", "energy_above_hull_meV_per_atom": 76, "magnetic_order": "none"}, "notes_on_the_results": {"notes": ["The field's first k-mesh was too coarse, so HSE06's response is from a finer one. The DFT code puts the error of ε∞ from its k-points at 0.098, or 1.6% of its mean, which is within the 5% that we allow.", "Light that passes straight through the layers has indices of 2.538 and 2.652, which differ by 0.114.", "Where the gap without exact exchange is narrow or closed, as it is here, HSE06's electronic permittivity can be far off.", "The remaining notes are on the crystal's structure and ground state.", "In r²SCAN+rVV10, a gap as narrow as this crystal's is often half the real one, or less."]}, "run_times": {"this_property": ["HSE06 single point (4 atoms, 100 k-points): 11 s on 16 vCPUs (AMD EPYC).", "HSE06 DFPT permittivity and Born charges with their ground state (4 atoms, 100 k-points): 4.1 min on 16 vCPUs (AMD EPYC).", "HSE06 DFPT permittivity and Born charges with their ground state (4 atoms, 432 k-points, 3,520-point k-mesh for the field's response in a reduced basis, 48-point k-mesh for the exact exchange in that response): 8.6 min on 32 vCPUs (AMD EPYC).", "Together these used 5.8 vCPU-hours."]}}